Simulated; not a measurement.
{"material": "amorphous Si₅₁Ca₄₉ oxynitride with 34% N", "family": "silicate glasses and oxynitrides", "design": {"base": "Si", "second": "Ca", "second_percent": 49, "third": null, "third_percent": 0, "fourth": null, "fourth_percent": 0, "nitrogen": 34}, "nominal_atomic_percent": {"Ca": 21.39, "N": 19.16, "O": 37.19, "Si": 22.26}, "method": "One cell of this glass, which learned potentials quenched from the melt and DFT then relaxed. One cell's values scatter about the glass's. Springs kept the hot anions from pairing. So fast a quench leaves more disorder than a real glass has, and the composition may really crystallise or unmix. VASP then calculated the cells in r²SCAN+rVV10 at one k-point, without spin. A cell counts as relaxed if no force is over 0.15 eV/Å. A learned potential proposes how the ions follow a strain or a field, and directions in which it slides are pinned. That can leave one cell's modulus a fifth too high. The moduli are Voigt's averages, an upper bound. Neighbours are counted within 1.32 times the cation's usual distance to its three nearest anions, and their means are over the cations. The mean bond length averages each kind of bond's median. The formation energy is from the elements' crystals and molecules, whose runs had their own cutoff and k-meshes, with no correction. The electrons' responses are plain r²SCAN's. The spectrum is of independent electrons on a finer mesh, with the empty bands raised by HSE06's shift. Tauc's line is fitted where α is 30,000 to 200,000 per cm, and no gap is given where it ends well below the cells' lowest transitions. The index is at 633 nm, from ε∞ in a finite field, with that spectrum's dispersion.", "check_against_measurements": {"summary": "Against measurements on dense films and bulk glasses of oxides and oxynitrides, this method's mean error, and its root-mean-square error in a change, were: density 1% low and 5% (45 cases); Young's modulus 18% low and 21% (29 cases); index 1% high and 3% (34 cases); dielectric constant κ 3% low and 37% (76 cases); Tauc gap 13% low and 23% (31 cases, and 1 with no value). Over amorphous materials of all sorts, they were 1% high and 2% for 50 bond lengths, and 1% high and 13% for 53 coordination numbers. No formation energy or thermal conductivity was compared.", "properties": {"density": {"bar": "met", "least_change_taken_as_resolved": "12%"}, "Young's modulus": {"bar": "missed, with an error in a change of 21% (23% among films), against a bar of 11% and 64% for predicting no change", "least_change_taken_as_resolved": "26%"}, "refractive index": {"bar": "missed, with an error in a change of 4.1% among films, against a bar of 3.5% and 19% for predicting no change", "least_change_taken_as_resolved": "7%"}, "dielectric constant κ": {"bar": "missed, with an error in a change of 37% (45% among films), against a bar of 15% and 90% for predicting no change", "least_change_taken_as_resolved": "45%"}, "Tauc gap": {"bar": "missed, with an error in a change of 23%, against a bar of 9% and 39% for predicting no change", "least_change_taken_as_resolved": "26%"}, "mean bond length": {"bar": "missed, with an error in a change of 2.7% among films, against a bar of 2% and 22% for predicting no change", "least_change_taken_as_resolved": "4%"}, "mean coordination number": {"bar": "missed, with an error in a change of 13% (15% among films), against a bar of 10% and 69% for predicting no change", "least_change_taken_as_resolved": "17%"}}}, "atoms_in_the_cell": {"Ca": 22, "N": 20, "O": 38, "Si": 23}, "density_g_per_cm3": 2.921, "youngs_modulus_gpa": 115.542, "mean_coordination": 5.044, "mean_bond_length_angstrom": 2.116, "formation_energy_ev_per_atom": -2.551, "static_dielectric_constant": 10.023, "refractive_index": 1.804, "tauc_gap_ev": 4.85, "bulk_modulus_gpa": 96.027, "shear_modulus_gpa": 44.457, "electronic_dielectric_constant": 3.17, "hse06_gap_between_levels_at_gamma_ev": 3.926, "failures": [], "structure_from_the_learned_potential": {"cubic_cell_side_angstrom": 11.129, "positions_angstrom": {"Ca": [[10.941, 6.6, 5.245], [8.976, 3.612, 5.627], [8.943, 0.951, 3.537], [4.368, 9.451, 8.203], [4.348, 3.892, 9.554], [0.868, 7.459, 8.805], [1.118, 9.978, 5.077], [7.239, 6.25, 6.036], [1.852, 1.088, 8.479], [1.589, 1.125, 2.656], [5.021, 11.12, 2.243], [11.084, 10.112, 0.202], [1.287, 4.756, 1.8], [8.928, 2.969, 0.412], [6.688, 1.336, 6.4], [5.812, 0.976, 9.849], [9.356, 6.167, 0.195], [8.594, 8.71, 9.542], [6.153, 8.032, 1.129], [3.43, 7.956, 3.857], [9.277, 1.262, 8.4], [3.019, 4.191, 4.531]], "N": [[10.694, 6.341, 2.545], [8.209, 7.447, 2.288], [7.839, 10.099, 3.258], [3.806, 4.384, 0.679], [1.514, 0.678, 11.115], [2.499, 3.036, 7.085], [2.668, 5.69, 9.35], [8.283, 4.727, 2.035], [0.38, 4.744, 8.227], [0.087, 0.848, 4.342], [5.65, 3.202, 2.495], [6.365, 5.156, 8.497], [3.423, 10.019, 0.942], [0.135, 0.038, 7.112], [1.146, 8.271, 1.066], [3.806, 7.181, 0.586], [7.077, 7.818, 7.899], [4.83, 2.822, 5.374], [4.22, 1.552, 0.592], [3.161, 5.884, 3.046]], "O": [[5.453, 8.772, 3.277], [4.934, 2.207, 8.04], [8.543, 0.974, 1.268], [3.649, 0.022, 9.533], [8.914, 9.681, 7.325], [9.235, 5.44, 6.963], [0.366, 5.251, 10.878], [3.673, 9.244, 5.957], [4.876, 7.324, 9.201], [1.166, 8.064, 3.926], [5.633, 10.833, 4.795], [6.381, 10.491, 0.535], [3.668, 0.629, 6.471], [8.146, 11.116, 9.91], [0.242, 2.732, 1.289], [1.015, 4.758, 5.536], [6.942, 2.956, 10.129], [10.384, 9.17, 2.674], [8.812, 9.524, 0.713], [5.723, 5.895, 1.857], [10.78, 9.454, 9.157], [7.087, 8.728, 5.497], [7.242, 7.076, 10.445], [3.107, 10.839, 3.959], [10.958, 2.658, 6.622], [9.056, 1.162, 5.989], [6.385, 10.447, 7.523], [2.668, 8.383, 9.899], [6.452, 4.79, 4.207], [1.726, 3.128, 10.038], [2.935, 2.823, 2.726], [7.351, 2.361, 4.467], [10.513, 1.931, 10.057], [9.911, 6.799, 9.162], [0.15, 8.44, 6.759], [8.928, 5.845, 4.525], [7.832, 2.941, 7.617], [8.928, 4.454, 9.467]], "Si": [[3.974, 2.312, 6.724], [0.693, 2.145, 10.979], [10.583, 9.692, 7.544], [7.923, 10.924, 0.379], [8.771, 8.998, 2.386], [6.637, 4.695, 2.477], [6.459, 6.742, 9.039], [3.525, 6.917, 10.037], [0.353, 7.859, 2.502], [3.191, 0.3, 11.125], [2.706, 8.573, 0.544], [1.024, 3.819, 6.852], [7.404, 3.89, 8.881], [6.564, 9.533, 4.156], [1.323, 4.718, 9.702], [10.699, 1.121, 5.885], [4.017, 10.682, 5.276], [4.122, 2.973, 1.567], [4.033, 5.765, 1.64], [7.326, 9.21, 7.064], [9.881, 5.349, 8.42], [5.961, 3.159, 4.215], [9.021, 6.079, 2.912]]}}, "structure_relaxed_by_dft": {"cubic_cell_side_angstrom": 11.115, "positions_angstrom": {"Ca": [[10.941, 6.591, 5.231], [8.973, 3.603, 5.629], [8.929, 0.966, 3.533], [4.319, 9.443, 8.176], [4.348, 3.871, 9.548], [0.862, 7.455, 8.822], [1.113, 9.98, 5.068], [7.259, 6.242, 6.024], [1.837, 1.084, 8.472], [1.589, 1.126, 2.64], [5.016, 0.001, 2.246], [11.039, 10.128, 0.212], [1.278, 4.749, 1.805], [8.919, 2.959, 0.41], [6.684, 1.33, 6.395], [5.809, 0.949, 9.824], [9.341, 6.163, 0.202], [8.595, 8.688, 9.525], [6.148, 8.027, 1.128], [3.408, 7.966, 3.821], [9.26, 1.251, 8.39], [3.007, 4.18, 4.534]], "N": [[10.68, 6.339, 2.532], [8.185, 7.435, 2.306], [7.823, 10.097, 3.25], [3.805, 4.388, 0.672], [1.51, 0.681, 11.114], [2.499, 3.04, 7.089], [2.686, 5.682, 9.329], [8.276, 4.723, 2.024], [0.385, 4.744, 8.223], [0.087, 0.877, 4.332], [5.643, 3.198, 2.487], [6.34, 5.133, 8.517], [3.427, 10.01, 0.95], [0.143, 0.033, 7.094], [1.134, 8.273, 1.042], [3.798, 7.178, 0.593], [7.093, 7.779, 7.879], [4.811, 2.804, 5.355], [4.211, 1.553, 0.592], [3.148, 5.876, 3.046]], "O": [[5.437, 8.774, 3.259], [4.946, 2.202, 8.025], [8.578, 0.952, 1.257], [3.632, 0.028, 9.521], [8.912, 9.656, 7.317], [9.22, 5.421, 6.965], [0.378, 5.258, 10.866], [3.658, 9.227, 5.934], [4.885, 7.334, 9.188], [1.161, 8.072, 3.907], [5.622, 10.827, 4.786], [6.369, 10.496, 0.539], [3.658, 0.624, 6.473], [8.14, 11.09, 9.887], [0.228, 2.741, 1.283], [0.993, 4.729, 5.515], [6.939, 2.921, 10.124], [10.367, 9.166, 2.652], [8.784, 9.486, 0.707], [5.717, 5.89, 1.846], [10.778, 9.453, 9.156], [7.072, 8.717, 5.488], [7.238, 7.067, 10.437], [3.099, 10.843, 3.946], [10.935, 2.645, 6.647], [9.038, 1.145, 5.986], [6.37, 10.422, 7.528], [2.677, 8.383, 9.878], [6.438, 4.786, 4.201], [1.725, 3.126, 10.029], [2.921, 2.838, 2.711], [7.344, 2.362, 4.466], [10.499, 1.919, 10.038], [9.898, 6.793, 9.165], [0.174, 8.421, 6.76], [8.933, 5.812, 4.521], [7.826, 2.932, 7.61], [8.912, 4.445, 9.471]], "Si": [[3.969, 2.306, 6.72], [0.691, 2.144, 10.965], [10.581, 9.675, 7.537], [7.921, 10.899, 0.372], [8.749, 8.984, 2.387], [6.631, 4.689, 2.47], [6.455, 6.728, 9.029], [3.538, 6.912, 10.025], [0.353, 7.856, 2.482], [3.185, 0.299, 0.002], [2.701, 8.574, 0.536], [1.017, 3.81, 6.852], [7.392, 3.873, 8.879], [6.552, 9.524, 4.148], [1.337, 4.719, 9.69], [10.683, 1.123, 5.882], [4.009, 10.673, 5.266], [4.118, 2.975, 1.556], [4.027, 5.763, 1.639], [7.318, 9.187, 7.063], [9.872, 5.34, 8.422], [5.947, 3.151, 4.207], [9.01, 6.068, 2.91]]}}, "run_times": ["melt and quench on the learned potential PET-MAD-S 1.6 (with VASP's single points, to correct its pressure), 6 runs (96 to 103 atoms): 7,054 to 10,875 s each on 4 vCPUs (AMD EPYC).", "r²SCAN+rVV10 relaxation in VASP, 6 runs (96 to 103 atoms): 418 to 603 s each on 16 vCPUs (AMD EPYC).", "r²SCAN response to a field in VASP, 4 runs (96 to 103 atoms): 1,016 to 2,042 s each on 16 vCPUs (AMD EPYC, Intel Xeon).", "r²SCAN response to a field in VASP (again, by damped steps, as the Born charges had missed their sum rule) (103 atoms): 3,196 s on 16 vCPUs (AMD EPYC).", "r²SCAN+rVV10 force constants in VASP, 4 runs (96 to 103 atoms): 310 to 805 s each on 16 vCPUs (AMD EPYC).", "r²SCAN+rVV10 elastic constants in VASP, 6 runs (96 to 103 atoms): 794 to 1,726 s each on 16 vCPUs (AMD EPYC, Intel Xeon).", "HSE06 levels in VASP, 4 runs (96 to 103 atoms): 137 to 289 s each on 16 vCPUs (AMD EPYC, Intel Xeon).", "r²SCAN optical spectrum in VASP, 4 runs (96 to 103 atoms): 545 to 930 s each on 16 vCPUs (AMD EPYC, Intel Xeon)."]}